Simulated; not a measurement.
{"formula": "Sc3Pd2Al3Si", "space_group": "P-62m", "property": "plasma frequency and Fermi velocity", "method": {"name": "r²SCAN", "program": "The DFT code and BoltzTraP2 26.3.1", "known_error": "In our tests on 28 metals, its plasma frequencies missed the measured ones by 13% in the median and were mostly too high, most of all in the magnets Fe and FeSn, at 1.7 and 2.6 times the measured."}, "notes": ["BoltzTraP2 interpolated the bands from 140 irreducible k-points. The sums over the Fermi surface are at 300 K, without spin–orbit coupling. The plasma frequency is Drude's, unscreened. All electrons are taken to have one mean free path λ, which isn't calculated. Correlations that make electrons heavier are left out."], "structure": {"cell": {"a": 7.105, "c": 3.606}, "sites": [["Sc", "3f", 0.3954, 0, 0], ["Pd", "2d", "1/3", "2/3", 0.5], ["Al", "3g", 0.7378, 0, 0.5], ["Si", "1a", 0, 0, 0]], "relaxed_in": "r²SCAN", "starting_structure": "a calculated one from the Open Quantum Materials Database"}, "values": {"plasma_frequency_eV": 3.15, "rms_fermi_velocity_1e5_m_per_s": 4.61, "resistivity_times_mean_free_path_1e-16_ohm_m2": 24.1, "lowest_plasma_frequency_eV": 2.61, "highest_plasma_frequency_eV": 4.03, "resistivity_times_mean_free_path_along_best_axis_1e-16_ohm_m2": 16.3, "resistivity_times_mean_free_path_along_worst_axis_1e-16_ohm_m2": 31.6}, "ground_state": {"method": "r²SCAN", "program": "dft", "energy_above_hull_meV_per_atom": 112, "magnetic_order": "none"}, "notes_on_the_results": {"notes": ["The plasma frequency is 2.61 eV in the ab plane and 4.03 along c, with a root mean square of 3.15. On their own k-mesh, these sums have 0.31 states per eV and atom at the Fermi level.", "The resistivity times λ is 31.6 × 10⁻¹⁶ Ω m² in the ab plane and 16.3 along c, with a harmonic mean of 24.1."]}, "run_times": {"this_property": ["r²SCAN single point with band energies (9 atoms, 396 k-points, bands at 56 k-points): 44 s on 4 vCPUs (Intel Xeon).", "r²SCAN single point with band energies, 2 runs (9 atoms, 396 k-points): 11 s (bands at 140 k-points) and 19 s (bands at 320 k-points) on 16 vCPUs (Intel Xeon).", "BoltzTraP2, band interpolation and Boltzmann transport, 2 runs (9 atoms, 7 bands): 4 s (56 irreducible k-points) and 4 s (140 irreducible k-points) on 4 vCPUs (AMD EPYC).", "Together these used 11 vCPU-minutes."]}}